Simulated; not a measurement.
{"formula": "RuAl", "space_group": "Pm-3m", "property": "core-level binding energy in X-ray photoemission", "of": {"line": "Al 2p3/2"}, "method": {"name": "HSE06 without the valence electrons' spin–orbit coupling, with a core electron lifted to the Fermi level on one atom in a supercell of 32 atoms, and the valence electrons relaxed (ΔSCF)", "program": "dft", "known_error": "In our tests without moments, this calculation in HSE06 missed 25 measured lines of B to Ti by 0.45 eV on average, mostly on the low side."}, "notes": ["The energies are the calculation's own, with no measured line to set their scale. In the supercell, the DFT code's search for a lower state of the electrons was off. Satellites, vibrations and surfaces are left out."], "structure": {"cell": {"a": 2.982}, "sites": [["Ru", "1a", 0, 0, 0], ["Al", "1b", 0.5, 0.5, 0.5]], "relaxed_in": "r²SCAN", "starting_structure": "a measured one from the Crystallography Open Database"}, "values": {"binding_energy_from_the_fermi_level_eV": 71.51, "counted_from": "the Fermi level"}, "ground_state": {"method": "r²SCAN", "program": "dft", "energy_above_hull_meV_per_atom": 0, "magnetic_order": "none"}, "notes_on_the_results": {"notes": ["The same calculation in plain r²SCAN gives 73.28 eV. Part of that difference is the core's own, and alike in all of the element's crystals.", "The energies include −0.08 eV, by which a finer search of the k-points moves their zero in the ground state's own functional."]}, "run_times": {"this_property": ["HSE06 single point (2 atoms, 1,024 k-points): 13 s on 16 vCPUs (AMD EPYC).", "HSE06 ΔSCF core-level binding energy from a ground state and a spin-polarised core-hole run (32 atoms, 4×4×4 k-mesh): 5.4 min on 16 vCPUs (AMD EPYC).", "r²SCAN single point (2 atoms, 1,024 k-points): 4 s on 4 vCPUs (AMD EPYC).", "r²SCAN ΔSCF core-level binding energy from a ground state and a spin-polarised core-hole run (32 atoms, 4×4×4 k-mesh): 16 s on 16 vCPUs (AMD EPYC).", "Together these used 94 vCPU-minutes."]}}